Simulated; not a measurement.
{"formula": "Ca2AgWO6", "space_group": "P1", "property": "orbital make-up of the electronic states", "method": {"name": "r²SCAN, with Löwdin's projections of the states", "program": "our DFT code", "known_error": "In our tests on 61 crystals, our DFT code and VASP agreed within 0.05 eV on a centre and 1 point on a share nine times in ten, but another choice of orbitals often changes a share by 10 to 60% of itself, and typically moves a centre by 0.1 eV, or by 0.3 for an early metal's d and 0.7 for a metal's p."}, "notes": ["Our DFT code projects the states on free atoms' orbitals, made orthogonal by Löwdin's method, and our own script averages over energy, so counts and shares are approximate.", "A shell's centre is the mean energy of the middle 80% of its filled states, over all its element's atoms, and its marks are the means around their 10% and 90% points. Its count includes its share of the bonds, so a formally empty shell has one too.", "What a shell has below the lowest energy that is counted, as in the 2s bands of N, O and F, is left out, so its count can be short.", "Energies are from the valence-band top, and states are counted down to −12 eV. A shell may have gaps between its marks, so its centre is a mean and needn't be a level. Weight in a distant band can pull a mark far out, and the centre too.", "The shares of the highest filled and the lowest empty state are means over any states that are degenerate with them. Those within 0.3 eV can differ, since a flatter band nearby can outweigh that state.", "The rest of the states lies in shells that aren't named, such as most elements' outer s, or in no orbital, as between the atoms. Most metals' empty p shells aren't projected on, so their neighbours' counts and shares take in part of that weight.", "The empty d shell of Ca is projected on for the shares, and not for the counts.", "The d shell of Ca is wide enough to take in part of the neighbours' states, so its weight in the filled states can be too high.", "These states are calculated without spin–orbit coupling, which would split W 5d.", "The remaining notes are on the crystal's structure and ground state.", "r²SCAN can choose the wrong magnetic order, or give one to a crystal that really has none."], "caution": "The crystal's structure or ground state is in some doubt; see the notes after the results.", "values": {"filled_shells": {"Ag 4d": {"electrons_per_atom": 9.4, "centre_eV": -2.99, "lower_mark_eV": -5.0, "upper_mark_eV": -0.8}, "W 5d": {"electrons_per_atom": 3.1, "centre_eV": -4.76, "lower_mark_eV": -5.7, "upper_mark_eV": -2.9}, "O 2p": {"electrons_per_atom": 5.0, "centre_eV": -2.77, "lower_mark_eV": -5.2, "upper_mark_eV": -0.9}}, "shares_within_0.3_eV_of_the_valence_band_top_percent": {"O 2p": 63, "Ag 4d": 30, "W 5d": 2, "Ca 3d": 1, "the rest": 4}, "shares_within_0.3_eV_of_the_conduction_band_bottom_percent": {"O 2p": 51, "Ag 4d": 39, "W 5d": 4, "Ca 3d": 1, "the rest": 5}, "shares_of_the_highest_filled_state_percent": {"O 2p": 64, "Ag 4d": 30, "W 5d": 2, "Ca 3d": 1, "the rest": 3}, "shares_of_the_lowest_empty_state_percent": {"O 2p": 49, "Ag 4d": 39, "W 5d": 6, "Ca 3d": 2, "the rest": 5}}, "structure": {"cell": {"a": 5.46, "b": 5.65, "c": 5.755, "alpha": 118, "beta": 118.6, "gamma": 90.07}, "sites": [["Ag", "1a", 0, 0, 0], ["Ca", "1a", 0.2634, 0.822, 0.5456], ["Ca", "1a", 0.7697, 0.3271, 0.5391], ["W", "1a", 0.4893, 0.479, 0.9805], ["O", "1a", 0.1302, 0.196, 0.8239], ["O", "1a", 0.236, 0.6857, 0.8613], ["O", "1a", 0.3808, 0.2267, 0.556], ["O", "1a", 0.5707, 0.6442, 0.3855], ["O", "1a", 0.695, 0.2116, 0.0655], ["O", "1a", 0.8194, 0.6913, 0.0699]], "relaxed_in": "r²SCAN", "starting_structure": "a calculated one from the Materials Project"}, "ground_state": {"method": "r²SCAN", "program": "our DFT code", "energy_above_hull_meV_per_atom": 101, "magnetic_order": "antiferromagnetic"}, "notes_on_the_results": {"notes": ["The remaining notes are on the crystal's structure and ground state.", "Another structure of this formula, one from the Materials Project in space group P2_1/c, lies 24 meV per atom below the crystal.", "Without a U, the gap in r²SCAN of a compound with moments on an open d shell can be several times too narrow."]}, "run_times": {"this_property": ["Our DFT code, r²SCAN single point with density of states, 2 runs (20 atoms, 168 k-points, 792-point k-mesh for the density of states, spin-polarised): 9.8 min each on 16 vCPUs (Intel Xeon).", "Of these, the runs added for the analysis of the shells (methods run: r²SCAN) used 2.6 vCPU-hours.", "Of these, the runs added for the analysis of the band edges (methods run: r²SCAN) used 2.6 vCPU-hours.", "A calculation may also rest on runs that weren't added for it."]}}